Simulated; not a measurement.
{"formula": "NiIr5S8", "space_group": "F-43m", "property": "relaxed structure and formation energy", "method": {"name": "r²SCAN", "program": "dft", "known_error": "On compounds other than oxides and halides in our tests, it missed measured formation enthalpies by 0.06 eV per atom and volumes by 1.6% on average. Its competing phases and elements may have used any of our builds. Put on one zero, their energies agreed within 0.13 meV per atom in nine of ten, but about one magnetic run in fifty ended in another state."}, "notes": ["A learned potential took the relaxation's first steps, and DFT finished it. No distortion of lower symmetry was looked for, except any that an order of spins or orbitals brings, so the crystal may be unstable against one.", "The values with spin–orbit coupling rest on a further run, with no atom moved. All the others leave it out.", "The hull is built from a list of measured and predicted phases of these elements, in the same method. Most of those were relaxed by a learned potential and then loosely by DFT, which in a few left the potential's cell as it was.", "In our tests the cohesive energies of 22 transition metals missed by 0.4 eV per atom on average, and a compound carries its elements' errors in proportion.", "The states at the Fermi level are averaged over about 0.1 eV.", "A label such as Ir1 counts that element's sites, in the structure's order.", "The formation energy is relative to ferromagnetic fcc Ni, fcc Ir and orthorhombic S₈.", "Our list of phases has no other structure of this formula, so none was compared."], "structure": {"cell": {"a": 9.768}, "sites": [["Ni", "4a", 0, 0, 0], ["Ir", "4c", 0.25, 0.25, 0.25], ["Ir", "16e", 0.6272, 0.6272, 0.6272], ["S", "16e", 0.3841, 0.3841, 0.3841], ["S", "16e", 0.8695, 0.8695, 0.8695]], "relaxed_in": "r²SCAN", "before_relaxation": {"source": "a calculated one from the Alexandria database", "space_group": "F-43m", "cell": {"a": 9.835}, "sites": [["Ni", "4a", 0, 0, 0], ["Ir", "4c", 0.25, 0.25, 0.25], ["Ir", "16e", 0.6274, 0.6274, 0.6274], ["S", "16e", 0.3844, 0.3844, 0.3844], ["S", "16e", 0.8693, 0.8693, 0.8693]]}}, "values": {"formation_energy_eV_per_atom": -0.412, "energy_above_hull_meV_per_atom": 80, "cohesive_energy_eV_per_atom": 4.98, "band_gap_eV": 0.0, "states_at_fermi_level_per_eV_per_atom": 0.55, "unenhanced_sommerfeld_coefficient_mJ_per_K2_per_mol_of_atoms": 1.31, "density_g_per_cm3": 9.1, "volume_Å3_per_atom": 16.64, "magnetic_order": "none", "formation_energy_with_spin_orbit_eV_per_atom": -0.412, "band_gap_with_spin_orbit_eV": 0.0, "states_at_fermi_level_with_spin_orbit_per_eV_per_atom": 0.51, "dimensions_of_bonding": 3, "is_polar": false, "nearest_neighbours_Å": {"Ni–S": 2.21, "Ir–S": 2.27}, "neighbours": {"Ni": "4 S at 2.21 Å [NiS₄ tetrahedron]", "Ir1": "4 S at 2.27 Å [IrS₄ tetrahedron]", "Ir2": "6 S (3 at 2.37 and 3 at 2.38 Å) [IrS₆ octahedron, angles 85 to 93°]", "S1": "4 Ir (1 at 2.27 and 3 at 2.38 Å)", "S2": "1 Ni at 2.21 Å and 3 Ir at 2.37 Å"}, "shortest_distances_of_other_pairs_Å": {"Ir–Ir": 3.39}, "lowest_mixture_of_other_formulas": [{"formula": "Ir2S3", "space_group": "Pbcn", "share_of_atoms": 0.873, "formation_energy_eV_per_atom": -0.505, "structure_is_from": "the Materials Project"}, {"formula": "Ni3S2", "space_group": "R32", "share_of_atoms": 0.119, "formation_energy_eV_per_atom": -0.432, "structure_is_from": "the Materials Project"}, {"formula": "Ir", "share_of_atoms": 0.008}], "energy_above_that_mixture_meV_per_atom": 80}, "notes_on_the_results": {"notes": ["Through its 4 S, Ni shares corners with 12 Ir. Through its 4 S, Ir1 shares corners with 12 Ir (Ir–S–Ir 121°). Through its 6 S, Ir2 shares edges with 6 Ir, and corners with 3 Ni and 3 Ir (Ir–S–Ir 121°).", "The relaxed crystal is itself among the listed phases, one built by analogy with a form of NiCo₅S₈.", "Weak moments appear on a coarse mesh of k-points, but not on the finest."]}, "run_times": {"relaxation_and_ground_state": ["The learned potential PET-OMat, first guess at the structure, which DFT may not use (14 atoms): 8 s on 4 vCPUs (AMD EPYC).", "r²SCAN single point, 7 runs (14 atoms): from 7 s (6×6×6 k-mesh, light settings) to 45 s (7×7×7 k-mesh, spin-polarised) on 4 vCPUs, summing to 2.6 min.", "r²SCAN single point, 2 runs (28 atoms, 108 k-points, spin-polarised, light settings): 30 to 32 s each on 16 vCPUs (AMD EPYC).", "r²SCAN relaxation, 2 runs (14 atoms, 6×6×6 k-mesh, spin-polarised, 5 steps): 18 to 34 s each on 16 vCPUs.", "r²SCAN single point with band energies (14 atoms, 6×6×6 k-mesh, bands at 45 k-points): 29 s on 4 vCPUs (AMD EPYC).", "r²SCAN single point with density of states (14 atoms, 5×5×5 k-mesh, 10×10×10 k-mesh for the density of states): 21 s on 4 vCPUs (AMD EPYC).", "r²SCAN+SOC single point with density of states (14 atoms, 5×5×5 k-mesh, 10×10×10 k-mesh for the density of states): 20 s on 16 vCPUs (AMD EPYC).", "Together these used 50 vCPU-minutes."]}}